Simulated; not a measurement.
{"formula": "Al2O3", "space_group": "R-3c", "property": "the elastic constants, and the bulk, shear and Young's moduli", "method": {"name": "small strains, starting from the crystal as relaxed in revTPSS", "program": "VASP 6.6.1", "run_in": "revTPSS", "as_run": ["VASP strained the relaxed crystal, in revTPSS."], "in_general": "The cell is strained slightly along each independent direction, its atoms are relaxed, and the elastic constants are read from the stresses, in the ground state's own method and magnetic order. The moduli are Hill's means for a dense polycrystal at 0 K. They say how a perfect crystal gives at first, and nothing of when it yields or breaks. Our DFT code, VASP or ABINIT gives the forces and stresses, and our own scripts fit the constants to them. Outside our DFT code they also relax the atoms, and they correct VASP's stress for its cutoff."}, "notes": ["VASP strained the relaxed crystal, in revTPSS."], "structure": {"cell": {"a": 4.783, "c": 13.039}, "sites": [["Al", "12c", 0, 0, 0.1478], ["O", "18e", 0.306, 0, 0.25]], "relaxed_in": "revTPSS", "starting_structure": "a measured one from the Crystallography Open Database"}, "values": {"bulk_modulus_in_GPa": 242, "shear_modulus_in_GPa": 155, "Young's_modulus_in_GPa": 383}, "notes_on_the_results": {"notes": ["Elastic constants in GPa (atoms relaxed under strains of about 1%, x along a and y in the plane of a and b): C₁₁ = 470, C₁₂ = 156, C₁₃ = 116, C₃₃ = 468, C₄₄ = 142, C₁₄ = 19.3.", "A polycrystal, by Hill's mean: bulk modulus 242 GPa, shear modulus 155 GPa, Young's modulus 383 GPa, Poisson's ratio 0.24."]}, "run_times": {"this_calculation": ["The learned potential PET-OMat, finite-difference Hessian to precondition DFT's relaxation, 4 runs (10 atoms): 7 to 8 s each on 4 vCPUs (Intel Xeon), summing to 30 s.", "VASP, revTPSS relaxation in a fixed cell for the elastic constants, 4 runs (10 atoms, 6×6×6 k-mesh, 2 steps): 65 to 93 s each on 16 vCPUs, summing to 5.2 min.", "Together these used 84 vCPU-minutes."]}}